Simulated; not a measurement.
{"formula": "Cu2CdSnSe4", "space_group": "I-42m", "property": "core-level binding energy in X-ray photoemission", "of": {"line": "Sn 3d5/2"}, "method": {"name": "HSE06 without the valence electrons' spin–orbit coupling, with a core electron taken out of one atom in a supercell of 64 atoms, and the valence electrons relaxed (ΔSCF)", "program": "dft", "known_error": "In our tests without moments, this calculation in HSE06 put 15 measured lines of elements past Ti too low by 0.4 to 2.8 eV, so only differences between one element's crystals should be set against measurements."}, "notes": ["Counted from the valence band's top, an energy tells as much of that top as of the atom's charge, and a spectrum that is counted from the Fermi level would lie higher.", "The energies are the calculation's own, with no measured line to set their scale. In the supercell, the DFT code's search for a lower state of the electrons was off. Satellites, vibrations and surfaces are left out.", "The remaining notes are on the crystal's structure and ground state.", "r²SCAN puts Cu's and Ag's filled d levels too high, so such a compound's gap is typically 0.6 to 1.1 eV too narrow, and can close."], "caution": "Some of these results are doubtful; see the notes after them.", "structure": {"cell": {"a": 5.853, "c": 11.467}, "sites": [["Cu", "4d", 0, 0.5, 0.25], ["Cd", "2a", 0, 0, 0], ["Sn", "2b", 0, 0, 0.5], ["Se", "8i", 0.2441, 0.2441, 0.3595]], "relaxed_in": "r²SCAN", "starting_structure": "a measured one from the Crystallography Open Database"}, "values": {"binding_energy_from_the_valence_band_top_eV": null, "counted_from": "the valence band's top"}, "ground_state": {"method": "r²SCAN", "program": "dft", "energy_above_hull_meV_per_atom": 7, "magnetic_order": "none"}, "notes_on_the_results": {"notes": ["The hole leaves the supercell charged, and the permittivity with which that is corrected for couldn't be calculated. So the energies are too low, by up to about 1.5 eV in a supercell of the usual size, and aren't counted as this crystal's values. The range over the sites needs no such correction.", "These are the figures that aren't counted. Sn 483.12 eV.", "In HSE06 it has a gap of 0.6 eV on this calculation's k-points, where its ground state's own bands leave none. The zero is that of those few points."]}, "run_times": {"this_property": ["HSE06 single point (8 atoms, 128 k-points): 58 s on 16 vCPUs (AMD EPYC).", "HSE06 ΔSCF core-level binding energy from a ground state and a spin-polarised core-hole run (64 atoms, 9 k-points): 69 min on 32 vCPUs (Intel Xeon).", "r²SCAN single point, 2 runs (8 atoms): 11 s (72 k-points) and 14 s (128 k-points) on 4 vCPUs (AMD EPYC).", "r²SCAN ΔSCF core-level binding energy from a ground state and a spin-polarised core-hole run (64 atoms, 16 k-points): 4.9 min on 16 vCPUs (AMD EPYC).", "Together these used 38 vCPU-hours."]}}